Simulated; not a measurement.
{"series": "Ni(CH2CHCH2)*, on the clean faces of conductors", "what_changes": "the face", "about": "These values are gathered from the members' own records, and the series may have further members that aren't given here. A pair of members is compared in the methods that have both. The methods disagree on it if two put it in opposite orders, each by more than any stated margin, and it's otherwise too close to tell if one is within that margin. Signs are counted likewise. A percentage is null where the mean size is within the margin. Agreement between methods doesn't show that they're right.", "quantities": [{"quantity": "the energy of Ni(solid) + 3 CH4(g) → Ni(CH2CHCH2)* + 3.5 H2(g), in eV", "methods_and_checks": ["Plane-wave PAW DFT. rev-vdW-DF2 made the structures and vibrations, from starts that learned potentials proposed, and r²SCAN+rVV10, optB88-vdW and RPBE are single points on those structures. optB88-vdW is close kin to rev-vdW-DF2, so their agreement shows little, and RPBE has no dispersion, so it binds large fragments too weakly. A star marks what is adsorbed. Each fragment is alone in its cell on a clean face, where a film that grows is crowded and rough. Energies are electronic, with no zero-point energy unless they say so. Against 9 binding energies of H, O and small molecules on Ru, Rh and Ir, derived from measurements, the mean absolute error was 0.33 eV (29% of the mean size) in rev-vdW-DF2, 0.49 (43%) in r²SCAN+rVV10, 0.33 (29%) in optB88-vdW and 0.29 (25%) in RPBE. In rev-vdW-DF2, all of them were too strong. RPBE's error is mostly that of NH₃ and two alkanes, which it binds too weakly or not at all. In rev-vdW-DF2, 7 differences between them of over 0.2 eV (0.61 on average) were 25% off, and 100% had the right sign. So rev-vdW-DF2 missed our pass mark (0.2 eV and 25%, with differences under 50% off and 85% right in sign). Trends between faces are barely tested. No measured case had a halogen, a precursor or a large ligand, or was on Mo or a compound. In all 26 whole reactions that were checked against tabulated enthalpies (of metal halides, carbonyls and RuO₄), all four methods put the way from the gaseous precursor to the film too far uphill, by a mean 1.6 to 1.9 eV a molecule (47% to 57% of the mean size). Their spread doesn't show this error, and how it's shared among the steps is unknown."], "members": [{"member": "Ni(111)", "rev-vdW-DF2": 3.07, "r²SCAN+rVV10": 3.46, "optB88-vdW": 2.98, "RPBE": 3.77}, {"member": "NiAl(100)", "rev-vdW-DF2": 1.16, "r²SCAN+rVV10": 1.38, "optB88-vdW": 1.14, "RPBE": 2.04}, {"member": "NiAl(110)", "rev-vdW-DF2": 3.0, "r²SCAN+rVV10": 3.36, "optB88-vdW": 2.93, "RPBE": 3.72}, {"member": "NiSi(010)", "rev-vdW-DF2": 1.19, "r²SCAN+rVV10": 1.24, "optB88-vdW": 1.24, "RPBE": 2.19}, {"member": "NiSi(111)", "rev-vdW-DF2": 1.27, "r²SCAN+rVV10": 1.44, "optB88-vdW": 1.24, "RPBE": 2.17}, {"member": "NiSi₂(111)", "rev-vdW-DF2": 1.64, "r²SCAN+rVV10": 1.83, "optB88-vdW": 1.66, "RPBE": 2.46}, {"member": "Ni₂Al₃(10-11)", "rev-vdW-DF2": 1.48, "r²SCAN+rVV10": 1.76, "optB88-vdW": 1.41, "RPBE": 2.15}, {"member": "δ-Ni₂Si(100)", "rev-vdW-DF2": 1.98, "r²SCAN+rVV10": 2.15, "optB88-vdW": 2.06, "RPBE": 2.97}], "agreement": {"margin": 0.05, "all methods but RPBE": {"on_each_member's_sign": {"agree": 8, "disagree": 0}, "on_each_pair's_order": {"agree": 25, "disagree": 1, "too_close_to_tell": 2}}, "all methods": {"on_each_member's_sign": {"agree": 8, "disagree": 0}, "on_each_pair's_order": {"agree": 23, "disagree": 1, "too_close_to_tell": 4}}, "r²SCAN+rVV10 against rev-vdW-DF2": {"on_each_member's_sign": {"agree": 8, "disagree": 0}, "on_each_pair's_order": {"agree": 27, "disagree": 0, "too_close_to_tell": 1}, "mean_difference": 0.229, "mean_absolute_difference_as_percent_of_the_mean_size": 12.4, "mean_absolute_difference_in_changes_between_members_as_percent_of_their_mean_size": 14.9}, "optB88-vdW against rev-vdW-DF2": {"on_each_member's_sign": {"agree": 8, "disagree": 0}, "on_each_pair's_order": {"agree": 25, "disagree": 0, "too_close_to_tell": 3}, "mean_difference": -0.0162, "mean_absolute_difference_as_percent_of_the_mean_size": 2.9, "mean_absolute_difference_in_changes_between_members_as_percent_of_their_mean_size": 8.4}, "RPBE against rev-vdW-DF2": {"on_each_member's_sign": {"agree": 8, "disagree": 0}, "on_each_pair's_order": {"agree": 23, "disagree": 0, "too_close_to_tell": 5}, "mean_difference": 0.835, "mean_absolute_difference_as_percent_of_the_mean_size": 45.2, "mean_absolute_difference_in_changes_between_members_as_percent_of_their_mean_size": 17.6}}}]}